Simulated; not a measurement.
{"formula": "C10H7BF2N2O2", "space_group": "P-1", "property": "refractive index and optical absorption", "method": {"name": "r²SCAN+rVV10 by independent particles, moved to HSE06's gap, without excitons, local fields, phonons or spin–orbit coupling", "program": "dft", "known_error": "In our tests on three crystals of molecules or rare-gas atoms the refractive index was 6 to 9% too high, partly because their relaxed cells are denser than the measured ones."}, "notes": ["Local fields, which are strong in a molecule or a molecular ion, would lower the index most along its bonds, and can halve the birefringence, though they hardly changed a carbonate's.", "The onsets rest on HSE06's gap, which is too narrow in such crystals, and leave out excitons, which lower a real edge and so take back much of that error, or reverse it. In our two tests, that gap lay 0.3 and 0.4 eV above the measured edge of absorption.", "Coordinates of k are in the reciprocal axes of the conventional cell.", "The remaining notes are on the crystal's structure and ground state.", "In a crystal of molecules, the gap in r²SCAN+rVV10 was typically 35 to 45% narrower than by G₀W₀ in our tests."], "values": {"refractive_index_at_long_wavelengths": 1.82, "electronic_permittivity": 3.39, "refractive_index_at_589_nm": 1.92, "refractive_index_at_589_nm_by_polarisation": {"at 51° from a": 1.48, "at 39° from a": 1.87, "at 41° from b": 2.4}, "birefringence_at_long_wavelengths": 0.696, "birefringence_at_589_nm": 0.918, "abbe_number": 9.0, "onset_of_direct_absorption_at_1_per_μm_eV": 3.22, "onset_above_band_gap_eV": 0.06, "onset_of_direct_absorption_at_10_per_μm_eV": 3.46, "direct_absorption_at_589_nm_per_μm": 0, "efficiency_of_an_ideal_solar_cell_0.5_μm_thick_by_direct_absorption_percent": 2.6}, "structure": {"cell": {"a": 7.041, "b": 8.497, "c": 9.127, "alpha": 87.51, "beta": 68.23, "gamma": 67.53}, "sites": [["C", "2i", 0.128, 0.3864, 0.1715], ["C", "2i", 0.1438, 0.2745, 0.2843], ["C", "2i", 0.2011, 0.5195, 0.1671], ["C", "2i", 0.2241, 0.9467, 0.7048], ["C", "2i", 0.2281, 0.2955, 0.3954], ["C", "2i", 0.2702, 0.856, 0.9213], ["C", "2i", 0.2738, 0.743, 0.043], ["C", "2i", 0.2782, 0.0621, 0.7623], ["C", "2i", 0.2919, 0.4297, 0.3903], ["C", "2i", 0.3085, 1.0034, 0.9024], ["H", "2i", 0.0605, 0.3755, 0.0851], ["H", "2i", 0.0919, 0.1695, 0.2872], ["H", "2i", 0.1885, 0.9354, 0.6014], ["H", "2i", 0.2416, 0.209, 0.4847], ["H", "2i", 0.2955, 0.1755, 0.7124], ["H", "2i", 0.3556, 0.4549, 0.474], ["H", "2i", 0.3504, 0.0636, 0.9805], ["B", "2i", 0.3363, 0.6981, 0.2882], ["O", "2i", 0.2173, 0.8209, 0.8005], ["O", "2i", 0.3624, 0.7727, 0.1379], ["N", "2i", 0.1953, 0.6251, 0.0513], ["N", "2i", 0.278, 0.5392, 0.2792], ["F", "2i", 0.1602, 0.8188, 0.4113], ["F", "2i", 0.4699, 0.3528, 0.6842]], "relaxed_in": "r²SCAN+rVV10", "starting_structure": "a measured one from the Crystallography Open Database"}, "ground_state": {"method": "r²SCAN+rVV10", "program": "dft", "energy_above_hull_meV_per_atom": 260, "magnetic_order": "none"}, "notes_on_the_results": {"notes": ["Every transition is moved up by 0.65 eV, which makes the least direct gap 3.22 eV, as in HSE06. The band gap in HSE06 is 3.16 eV, and without phonons nothing is absorbed between the two.", "The transition across r²SCAN+rVV10's least direct gap, at a point near k = (0.1, 0, 0.35), is weak: its Kane energy 2|p|²/m is 0.21 eV, as a mean over polarisations. The first transition at that point whose mean Kane energy is 1 eV or more lies 0.28 eV higher.", "Some polarisation reaches 1 per μm at 3.22 eV, and each has done so by 4.01 eV. But they don't all reach it at once until 4.73 eV.", "Up to 10 eV, the mean ε₂, smoothed by 0.1 eV, has 7 peaks, of which the lowest in energy and the most prominent are 8.1 at 3.6 eV, 1.1 at 4.7 eV, 2.6 at 5.3 eV and 2.9 at 6.5 eV.", "The mean indices, the absorption, its onsets and the efficiency are from n and k averaged over the three principal polarisations, whose permittivities are the eigenvalues of the complex tensor. The electronic permittivity is the mean of those eigenvalues in the static limit, and so needn't be the mean index squared.", "Sunlight (AM1.5G) offers 1.2 mA/cm² above the band gap of 3.16 eV, of which a film 500 nm thick on a mirror, with no reflection at its front, absorbs 1.0 by direct transitions. With only the radiative loss of a perfect absorber with that gap, a film's efficiency would be 2.6%.", "The remaining notes are on the crystal's structure and ground state.", "Its volume ends 5% smaller than in the measured structure from which it began. The calculation leaves out thermal and zero-point expansion."]}, "run_times": {"this_property": ["HSE06 single point with band energies (48 atoms, 24 k-points, bands at 5 k-points): 30 s on 32 vCPUs (Intel Xeon).", "r²SCAN+rVV10 single point with independent-particle optics (48 atoms, 48 k-points, 201 bands, k·p interpolation between the k-points): 70 s on 16 vCPUs (Intel Xeon).", "r²SCAN+rVV10 single point with independent-particle optics (48 atoms, 48 k-points, 1 k-point for the optics, 67 empty bands): 54 s on 16 vCPUs (Intel Xeon).", "Together these used 49 vCPU-minutes."]}}